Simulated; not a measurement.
{"formula": "RuSn2", "space_group": "I4/mcm", "property": "phonon-limited electrical resistivity", "method": {"name": "Harmonic phonons and their coupling to the electrons by linear response in r²SCAN, without spin–orbit coupling, and then the Boltzmann equation, whose result our own script scales to the converged plasma energy", "program": "dft", "known_error": "In our tests it gave 0.35 to 1.6 times the measured resistivities of 37 compounds, and typically 0.85 times."}, "notes": ["The mesh of phonons stands for a supercell 12 Å wide. The electrons' smearing of 0.4 eV, with which the phonons were calculated, can hide a weak charge-density wave. For the sums over the Fermi surface, the phonons and their coupling were interpolated onto a much denser mesh.", "The resistivity that is given without an axis is the inverse of the conductivity's mean over directions, the mean free path is a mean too, and the plasma energy a root mean square.", "In our tests on 20 superconductors, λ in r²SCAN was typically 1.5 times the value inferred from experiment."], "caution": "Some of these results are doubtful; see the notes after them.", "structure": {"cell": {"a": 6.381, "c": 5.768}, "sites": [["Ru", "4a", 0, 0, 0.25], ["Sn", "8h", 0.1634, 0.6634, 0]], "relaxed_in": "r²SCAN", "starting_structure": "a calculated one from the Materials Project"}, "values": {"resistivity_300K_microohm_cm": 19, "resistivity_by_axis_300K_microohm_cm": {"a": 16, "c": 31}, "resistivity_rise_300K_percent_per_K": 0.35, "resistivity_77K_microohm_cm": 3.9, "resistivity_of_8nm_wire_along_best_of_three_axes_300K_microohm_cm": 31, "current_weighted_mean_free_path_300K_nm": 6.2, "drude_lifetime_300K_fs": 8.2, "electronic_thermal_conductivity_by_wiedemann_franz_300K_W_per_m_K": 38, "plasma_energy_eV": 5.5, "plasma_energy_by_axis_eV": {"a": 5.9, "c": 4.7}, "root_mean_square_fermi_speed_1e6_m_per_s": 0.66, "states_of_both_spins_at_fermi_level_per_eV_per_atom": 0.53, "electron_phonon_coupling_lambda": 0.49, "transport_electron_phonon_coupling": 0.52, "phonon_energy_below_which_half_of_the_transport_coupling_lies_meV": 11, "phonon_energy_below_which_half_of_the_resistivity_at_77K_lies_meV": 9.4}, "ground_state": {"method": "r²SCAN", "program": "dft", "energy_above_hull_meV_per_atom": 68, "magnetic_order": "none"}, "notes_on_the_results": {"notes": ["The density of states is averaged over much less than 0.1 eV, and a mean over that range differs from it.", "In μΩ cm, the resistivity is 1207 times the transport coupling, λ_tr, over the square of the plasma energy in eV, times 0.98 for how fully 300 K excites the phonons, and times 0.98 for the rest: the current favours the states that scatter least, and the bands change within kT of the Fermi level. The rise with temperature and the value at 77 K are by Ziman's formula, which at 77 K lay 10 to 80% above the full Boltzmann equation in our tests.", "The wire is a square one along a, the best of three directions at right angles, whose walls scatter every electron diffusely. Wires in other directions may differ: in our two tests on cubic metals, they gave up to 7% more in NiAl, and about twice as much in ReO₃.", "The mean free path isn't scaled to the converged plasma energy, and its convergence with the mesh for the Fermi surface wasn't checked. With an eighth of the points on the mesh for the Fermi surface, the resistivity comes out 1% higher, and the wire's differs by 1%. The full mesh's density of states is within 3% of the converged one. The phonons' own mesh wasn't refined. At q = (0.5, 0, 0.5) in the reciprocal axes of the cell that is given, where a distortion would double the primitive cell, the phonons are merely interpolated, so an instability there could be missed."]}, "run_times": {"this_property": ["r²SCAN single point, 2 runs (6 atoms): 5 s (72 k-points) and 10 s (9×9×9 k-mesh) on 4 vCPUs (AMD EPYC).", "r²SCAN relaxation (6 atoms, 7×7×7 k-mesh, 3 steps): 8 s on 4 vCPUs (AMD EPYC).", "r²SCAN DFPT electron–phonon coupling with its ground state, Boltzmann resistivity and Eliashberg equations (6 atoms, 432 k-points, 16-point q-mesh, 8,192-point fine k- and q-mesh): 47 min on 60 vCPUs (Intel Xeon).", "Together these used 47 vCPU-hours."]}}